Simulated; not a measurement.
{"formula": "In2Se5", "space_group": "Cc", "property": "piezoelectric response", "method": {"name": "r²SCAN+rVV10, from the Berry phases and stresses of strained cells, the Born charges and the vibrations at Γ, at 0 K, with the response to a field in r²SCAN", "program": "dft", "known_error": "In our tests of r²SCAN on three crystals like wurtzite, d₃₃ was 2 to 20% from the measured one, and a soft crystal's coefficients, or those whose electrons' and atoms' parts largely cancel, can be much further off."}, "notes": ["The coefficients are the independent ones of one domain, in Voigt's notation, with x along a and y in the plane of a and b. e is for a held strain, and d for a free crystal.", "The remaining notes are on the crystal's structure and ground state.", "The gap in r²SCAN+rVV10 is typically 20 to 30% too narrow, by our tests."], "caution": "Some of these results are doubtful; see the notes after them.", "values": {"largest_longitudinal_e_C_per_m2": 0.51, "largest_longitudinal_d_pC_per_N": null, "largest_shear_d_pC_per_N": null, "size_of_hydrostatic_d_pC_per_N": null, "largest_longitudinal_g_mV_m_per_N": 248, "largest_thickness_coupling_k2_percent": 7.4, "largest_shear_thickness_coupling_k2_percent": null, "largest_clamped_film_e31f_C_per_m2": 0.94, "largest_harvesting_figure_GPa": null, "e_C_per_m2": {"e11": 0.37, "e12": -0.26, "e13": -0.15, "e15": -0.07, "e24": -0.02, "e26": -0.16, "e31": -0.12, "e32": -0.1, "e33": 0.23, "e35": -0.51}, "d_pC_per_N": null, "elastic_constants_GPa": {"C11": 55.1, "C12": 12.6, "C13": 10.7, "C22": 36.9, "C23": 13.1, "C33": 30.5, "C44": 7.1, "C55": 6.7, "C66": 10.4, "C15": 0.3, "C25": 1.4, "C35": 2.2, "C46": -0.2}}, "structure": {"cell": {"a": 4.091, "b": 15.516, "c": 12.247, "beta": 93.76}, "sites": [["In", "4a", 0, -0.0025, 0], ["In", "4a", 0.0418, 0.3797, 0.1914], ["Se", "4a", 0.0438, 0.0156, 0.7234], ["Se", "4a", 0.0786, 0.311, 0.6002], ["Se", "4a", 0.405, 0.3442, 0.4496], ["Se", "4a", 0.4629, 0.2765, 0.7476], ["Se", "4a", 0.4907, 0.1058, 0.4704]], "relaxed_in": "r²SCAN+rVV10", "starting_structure": "a guess, made by putting other elements into another crystal's structure, and relaxing or resizing it with learned potentials"}, "ground_state": {"method": "r²SCAN+rVV10", "program": "dft", "energy_above_hull_meV_per_atom": 19, "magnetic_order": "none"}, "notes_on_the_results": {"notes": ["The longitudinal e is largest in size along (x, y, z) = (−0.40, 0.00, 0.92), at +0.51 C/m². Of that, +0.10 comes from the electrons with the atoms held, and +0.41 from the atoms' shifts, to which the vibration at 50 cm⁻¹ (65% Se and 35% In, by kinetic energy) gives +0.35.", "A plate's most nearly longitudinal thickness vibration has a coupling k² of up to 7.4%, with the plate's normal along (x, y, z) = (−0.43, 0.00, 0.90). Along it, the static permittivity with the cell held is 13.9, and the stiffness against stretching is 27 GPa. A shear thickness vibration's k² is too unsure to count as a result, since a small error in the forces would change it by more than a quarter.", "In a film that its substrate holds in the plane, the transverse coefficient e₃₁,f, which is the charge on its faces for a stretch in the plane, is up to 0.94 C/m² in size, with the film's normal along (x, y, z) = (−0.31, 0.00, 0.95). With that normal, e₃₁,f is −0.94 C/m² for a stretch along (x, y, z) = (0.95, 0.00, 0.31), against −0.23 for one across that. Of the −0.94, −0.26 comes from the electrons with the atoms held, and −0.68 from the atoms' shifts. Its square over the permittivity is too unsure to count as a result, since a small error in the forces would change that by more than a quarter.", "The strain coefficients d are too unsure to count one by one, since together they would change by more than a quarter with C₁₁, C₂₂, … C₆₆ each 1 GPa stiffer and the vibrations stiffer by their likely error. Most of that change comes from the vibrations, the lowest of which is at 25 cm⁻¹. So stiffened, the largest longitudinal d would be 26.7 pC/N and the largest shear coefficient would be 53.0 pC/N. A plate's largest voltage coefficient g is less sensitive, and is 248 mV m/N in size, with the field along (x, y, z) = (−0.48, 0.00, 0.87). The hydrostatic coefficient is too unsure to count as a result, since a small error in the forces would change it by more than a quarter.", "Those oversensitive figures came out as follows: the shear k² 26.1%, e₃₁,f²/ε 6.3 GPa, the largest longitudinal d 39.2 pC/N, the largest shear coefficient 83.4 pC/N and the hydrostatic coefficient 9.0 pC/N.", "The remaining notes are on the crystal's structure and ground state.", "An estimate puts this formula's other structure higher. It rests on a stored DFT result in the DFT code's r²SCAN, shifted by a fit to the scale of the DFT code's r²SCAN+rVV10. Only the shift depends on a structure that a learned potential relaxed."]}, "run_times": {"this_property": ["r²SCAN+rVV10 finite-difference Γ-point phonons with their ground state (14 atoms, 45 k-points): 5.7 min on 16 vCPUs (AMD EPYC).", "r²SCAN DFPT permittivity and Born charges with their ground state (14 atoms, 45 k-points, further k-points of its own for the field's response): 1.7 min on 16 vCPUs (AMD EPYC).", "r²SCAN+rVV10 single point with Berry-phase polarisation, 9 runs (14 atoms, 192 k-points): 2.6 to 3.8 min each on 16 vCPUs (AMD EPYC), summing to 28 min.", "Together these used 9.4 vCPU-hours."]}}